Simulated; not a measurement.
{"formula": "RbInVBr6", "space_group": "P-31c", "property": "band gap", "method": {"name": "HSE06, without phonons or spin–orbit coupling", "program": "dft", "known_error": "In our tests on 44 magnetic insulators of 3d metals, HSE06 missed the measured gap, mostly an edge of absorption, by 0.7 eV on average, and was usually too wide."}, "notes": ["Whether the gap is direct is judged in the zone of the magnetic cell, which is twice as large as the crystal's primitive cell and folds its bands.", "Excitations within a partly filled d shell can absorb light far below this gap.", "HSE06 with spin–orbit coupling isn't set up here for magnets.", "Spin–orbit coupling, which is left out, may change this gap.", "The remaining notes are on the crystal's structure and ground state.", "r²SCAN+U+rVV10 can choose the wrong magnetic order, or give one to a crystal that really has none."], "structure": {"cell": {"a": 6.859, "c": 15.122}, "sites": [["Rb", "2b", 0, 0, 0], ["In", "2c", "1/3", "2/3", 0.25], ["V", "2d", "2/3", "1/3", 0.25], ["Br", "12i", 0.0055, 0.3676, 0.6491]], "relaxed_in": "r²SCAN+U+rVV10 (U = 1 eV on V)", "starting_structure": "a calculated one from the Alexandria database"}, "values": {"band_gap_eV": 2.62, "gap_type": "direct", "least_direct_gap_eV": 2.62, "band_gap_with_spin_orbit_eV": null, "sizes_of_the_largest_moments_within_atomic_spheres_μB": {"V": 2.57}}, "ground_state": {"method": "r²SCAN+U+rVV10", "program": "dft", "energy_above_hull_meV_per_atom": 25, "band_gap_eV": 1.93, "magnetic_order": "antiferromagnetic"}, "run_times": {"this_property": ["HSE06 single point with band energies (36 atoms, 4 k-points, bands at 7 k-points, spin-polarised): 3.5 min on 32 vCPUs (Intel Xeon)."]}}